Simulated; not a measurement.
{"formula": "LiTi2O4", "space_group": "Fd-3m", "property": "relaxed structure and ground state", "method": {"name": "r²SCANh", "program": "dft", "in_general": "The crystal is relaxed with density functional theory in a plane-wave PAW code, using r²SCANh, a hybrid of r²SCAN with a tenth of exact exchange, with spin. DFT starts from a learned potential's guess (PET-MAD or PET-OMat) where that lies near the starting structure, and from the starting structure too where the guess goes far. A few collinear magnetic orders are tried wherever a moment survives, and the relaxation keeps the starting symmetry unless such an order lowers it. All this is at 0 K, for perfectly ordered crystals, without zero-point energy, spin–orbit coupling, a Hubbard U or long-range dispersion forces. Here r²SCAN relaxes each crystal first and searches its magnetic orders. r²SCANh then relaxes it again on a coarser k-mesh, and its energy is corrected to the usual mesh by the change that r²SCAN shows between the two. That leaves an error of about 2 meV per atom in an insulator, and up to 20 in a metal. Where both functionals give a crystal no moments and a gap of over 0.15 eV, and r²SCAN shows that the coarser mesh displaces its structure, that is corrected in the same way."}, "notes": ["r²SCANh began from r²SCAN's result, and ran on a coarser k-mesh. Its energy is corrected to the usual mesh by the change that r²SCAN shows between the two, which in a metal leaves it uncertain by 5 to 20 meV per atom."], "values": {"volume_Å3_per_atom": 10.49, "density_g_per_cm3": 3.77, "band_gap_eV": 0.0, "magnetic_order": "ferromagnetic", "net_spin_moment_μB_per_formula_unit": 0.98, "largest_atomic_spin_moment_μB": 0.34}, "structure": {"origin_choice": 2, "cell": {"a": 8.376}, "sites": [["Li", "8a", 0.125, 0.125, 0.125], ["Ti", "16d", 0.5, 0.5, 0.5], ["O", "32e", 0.2627, 0.2627, 0.2627]], "relaxed_in": "r²SCANh", "starting_structure": "a measured one from the Crystallography Open Database", "before_relaxation": {"space_group": "Fd-3m", "origin_choice": 2, "cell": {"a": 8.391}, "sites": [["Li", "8a", 0.125, 0.125, 0.125], ["Ti", "16d", 0.5, 0.5, 0.5], ["O", "32e", 0.265, 0.265, 0.265]]}}, "measured": ["Measured at an unlisted temperature: a = 8.391 Å (Deschanvres et al., Materials Research Bulletin, 1971; COD 1001100). The relaxed volume is 0.5% smaller. In the measured cell, the relaxed fractional coordinates put every atom within 0.04 Å of its measured place."], "notes_on_the_results": {"notes": ["Relaxed LiTi₂O₄: space group Fd-3m, 14 atoms in the primitive cell, 10.49 Å³ per atom, 3.77 g/cm³", "Neighbours: Li has 4 O at 2.00 Å [LiO₄ tetrahedron]. Ti has 6 O at 1.99 Å [TiO₆ octahedron, angles 84 to 96°]. O has 3 Ti at 1.99 Å and 1 Li at 2.00 Å. The shortest Ti–Ti distance is 2.96 Å, Li–Ti 3.47 Å and Li–Li 3.63 Å.", "Formation energy: −3.123 eV per atom, from bcc Li (space group Im-3m), hcp Ti (space group P6_3/mmc) and O₂ molecules.", "Magnetism: ferromagnetic, with a net moment of 0.98 μB per formula unit (μ₀M = 0.156 T). The moments within atomic spheres, whose radii are about 0.4 of each atom's shortest bond and so grow with it, are Ti 0.34 μB. r²SCAN's lowest order has no gap, so the orders were also searched in r²SCAN with a U, and its best with opposed spins was then relaxed in r²SCANh too. In r²SCANh that lies 6.5 meV per Ti above parallel spins, give or take 70 on these k-meshes, which is too little to rank them. In r²SCAN itself, the best order with opposed spins lies 4.0 meV per Ti above parallel spins.", "r²SCAN had relaxed the crystal to 10.54 Å³ per atom.", "Band gap (r²SCANh): none, so it is a metal. The run keeps the crystal's symmetry, so it would miss a gap that needs orbitals or charges to order."]}, "run_times": {"this_calculation": ["r²SCAN single point, 16 runs: from 3 s (14 atoms, 5×5×5 k-mesh, light settings) to 17 s (14 atoms, 9×9×9 k-mesh, spin-polarised) on 4 vCPUs, summing to 2.3 min.", "r²SCAN single point, 4 runs (28 atoms, spin-polarised): from 25 s (54 k-points) to 90 s (294 k-points) on 16 vCPUs, summing to 3.6 min.", "r²SCAN relaxation (14 atoms, 7×7×7 k-mesh, spin-polarised, 5 steps): 8 s on 16 vCPUs (AMD EPYC).", "r²SCAN+U single point, 2 runs (14 atoms, 4×4×4 k-mesh, spin-polarised): 7 to 10 s each on 4 vCPUs (AMD EPYC).", "r²SCAN+U search for the lowest filling of the orbitals, 2 runs (14 atoms, 16 k-points, spin-polarised, light settings): 5 to 88 s each on 4 vCPUs (AMD EPYC).", "r²SCAN+U single point, 11 runs (14 atoms): from 4 s (5×5×5 k-mesh, light settings) to 16 s (4×4×4 k-mesh, spin-polarised) on 4 vCPUs (AMD EPYC), summing to 1.8 min.", "r²SCAN+U single point, 5 runs (spin-polarised): from 8 s (14 atoms, 432 k-points) to 41 s (28 atoms, 216 k-points) on 16 vCPUs (AMD EPYC), summing to 88 s.", "r²SCANh single point, 8 runs: from 18 s (14 atoms, 108 k-points) to 32 min (28 atoms, 54 k-points, spin-polarised) on 16 vCPUs, summing to 85 min.", "PBEsol+U single point, 5 runs (spin-polarised): from 2 s (14 atoms, 16 k-points) to 76 s (28 atoms, 8 k-points) on 4 vCPUs (AMD EPYC), summing to 91 s.", "PBEsol+U search for the lowest filling of the orbitals, 2 runs (spin-polarised, light settings): 73 s (14 atoms, 16 k-points) and 12 min (28 atoms, 8 k-points) on 4 vCPUs (AMD EPYC).", "PBEsol+U single point, 3 runs (spin-polarised): from 4 s (14 atoms, 16 k-points) to 7 s (28 atoms, 8 k-points) on 4 vCPUs (AMD EPYC), summing to 16 s.", "r²SCANh relaxation, 3 runs: from 46 s (14 atoms, 108 k-points, 4 steps) to 62 min (28 atoms, 54 k-points, spin-polarised, 7 steps) on 16 vCPUs, summing to 65 min.", "Together these used 43 vCPU-hours."]}}